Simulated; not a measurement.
{"formula": "Sc2ZrP2", "space_group": "P4/mbm", "property": "magnetic moments under pressure", "method": {"name": "r²SCAN, from cells of slightly less and more volume with the shape and atoms relaxed, at 0 K", "program": "dft", "known_error": "In our tests of r²SCAN on three strongly magnetic metals, the net moment's fall with pressure was within 12% of the measured one in two of them, but three times too small in YFe₂, and in 29 crystals whose d ln m/d ln V was 1 or more, another meta-GGA found no magnetic order in half, and typically differed by a factor of two in the rest."}, "caution": "The crystal's structure or ground state is in some doubt; see the notes after the results.", "structure": {"cell": {"a": 7.064, "c": 3.642}, "sites": [["Sc", "4g", 0.1553, 0.6553, 0], ["Zr", "2b", 0, 0, 0.5], ["P", "4h", 0.3505, 0.8505, 0.5]], "relaxed_in": "r²SCAN", "starting_structure": "a calculated one from the Alexandria database"}, "values": {"log_moment_slope_with_log_volume": 3.44, "hydrostatic_bulk_modulus_GPa": 108}, "ground_state": {"method": "r²SCAN", "program": "dft", "energy_above_hull_meV_per_atom": 81, "magnetic_order": "antiferromagnetic", "kind_of_order_is_decided_in_this_method": false}, "notes_on_the_results": {"notes": ["With 2% less and more volume (steps of 0.02 in ln V), and the shape and atoms relaxed, in the same magnetic order, the pressure changes by +2.24 and −2.08 GPa, which is a bulk modulus of 108 GPa. Each 1% of volume changes a by 0.31% and c by 0.38%.", "The integral of the spin density's size, which is 0.15 μB per atom, changes by −7.05% when squeezed and by +6.72% when stretched, so d ln m/d ln V is 3.44.", "The remaining notes are on the crystal's structure and ground state.", "The magnetic order is undecided, since the lowest states are too close to rank with confidence. Only some starts reach its moments, and DFT often gives such a metal moments that the real one lacks, so this one's may not be real."]}, "run_times": {"this_property": ["r²SCAN relaxation in a fixed cell, 5 runs (10 atoms, 450 k-points, spin-polarised): from 21 s (3 steps) to 46 s (4 steps) on 16 vCPUs, summing to 2.5 min."]}}